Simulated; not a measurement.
{"formula": "CoAl2", "space_group": "I4/mmm", "property": "relaxed structure and formation energy", "method": {"name": "r²SCAN", "program": "dft", "known_error": "On magnetic metals in our tests, it missed measured formation enthalpies by 0.08 eV per atom and volumes by 2% on average. Its competing phases and elements may have used any of our builds. Put on one zero, their energies agreed within 0.13 meV per atom in nine of ten, but about one magnetic run in fifty ended in another state."}, "notes": ["A learned potential took the relaxation's first steps, and DFT finished it. No distortion of lower symmetry was looked for, except any that an order of spins or orbitals brings, so the crystal may be unstable against one.", "The hull is built from a list of measured and predicted phases of these elements, in the same method. Most of those were relaxed by a learned potential and then loosely by DFT, which in a few left the potential's cell as it was.", "In our tests the cohesive energies of 22 transition metals missed by 0.4 eV per atom on average, and a compound carries its elements' errors in proportion.", "The states at the Fermi level are averaged over about 0.1 eV.", "The formation energy is relative to ferromagnetic fcc Co (lower in r²SCAN than its usual form) and fcc Al.", "r²SCAN puts the magnetic metals Cr, Fe and Co too low in energy beside many of their compounds, so one that has been made can seem unstable, most of all where that element is among its competing phases. In our tests, the formation energies of CoSb, Co₂P, Zr₂Co, HfCo₂, FeGe, FeSi and Cr₃Si lay about 0.1 to 0.2 eV per atom above measured ones, but those of Pt's alloys with Cr or Fe (CrPt₃, FePt, FePt₃ and Fe₃Pt) lay about as far below.", "r²SCAN can give a metal moments that are too large, or that the real one lacks, and can choose the wrong order."], "structure": {"cell": {"a": 3.032, "c": 8.355}, "sites": [["Co", "2a", 0, 0, 0], ["Al", "4e", 0, 0, 0.3455]], "relaxed_in": "r²SCAN", "before_relaxation": {"source": "a calculated one from the Alexandria database", "space_group": "I4/mmm", "cell": {"a": 3.045, "c": 8.341}, "sites": [["Co", "2a", 0, 0, 0], ["Al", "4e", 0, 0, 0.3462]]}}, "values": {"formation_energy_eV_per_atom": -0.388, "energy_above_hull_meV_per_atom": 49, "cohesive_energy_eV_per_atom": 4.36, "band_gap_eV": 0.0, "states_at_fermi_level_per_eV_per_atom": 0.2, "unenhanced_sommerfeld_coefficient_mJ_per_K2_per_mol_of_atoms": 0.47, "density_g_per_cm3": 4.88, "volume_Å3_per_atom": 12.8, "magnetic_order": "ferromagnetic", "kind_of_order_is_decided_in_this_method": true, "net_moment_μB_per_formula_unit": 0.98, "dimensions_of_bonding": 3, "is_polar": false, "nearest_neighbours_Å": {"Co–Al": 2.5}, "neighbours": {"Co": "10 Al (8 at 2.50 and 2 at 2.89 Å)", "Al": "5 Co (4 at 2.50 and 1 at 2.89 Å) and 9 Al (1 at 2.58, 4 at 2.67 and 4 at 3.03 Å)"}, "shortest_distances_of_other_pairs_Å": {"Co–Co": 3.03}, "lowest_mixture_of_other_formulas": [{"formula": "Co2Al5", "space_group": "P6_3/mmc", "share_of_atoms": 0.778, "formation_energy_eV_per_atom": -0.408, "structure_is_from": "the Materials Project"}, {"formula": "CoAl", "space_group": "Pm-3m", "share_of_atoms": 0.222, "formation_energy_eV_per_atom": -0.537, "structure_is_from": "the Materials Project"}], "energy_above_that_mixture_meV_per_atom": 49}, "notes_on_the_results": {"notes": ["Another structure of this formula, one from Alexandria in space group Fd-3m, lies 4 meV per atom below the crystal, which counts as a tie, and its volume is about 2% larger."]}, "run_times": {"relaxation_and_ground_state": ["The learned potential PET-OMat, first guess at the structure, which DFT may not use (3 atoms): 6 s on 4 vCPUs (AMD EPYC).", "r²SCAN single point, 9 runs: from 4 s (3 atoms, 243 k-points, spin-polarised) to 15 s (12 atoms, 256 k-points, spin-polarised, light settings) on 4 vCPUs (AMD EPYC), summing to 70 s.", "r²SCAN single point, 3 runs (spin-polarised): from 8 s (6 atoms, 3,200 k-points) to 14 s (12 atoms, 576 k-points) on 16 vCPUs (AMD EPYC), summing to 31 s.", "r²SCAN relaxation (3 atoms, 972 k-points, spin-polarised, 5 steps): 11 s on 4 vCPUs (AMD EPYC).", "r²SCAN relaxation, 5 runs (spin-polarised): from 7 s (6 atoms, 486 k-points, 6 steps) to 21 s (12 atoms, 288 k-points, 8 steps) on 16 vCPUs (AMD EPYC), summing to 67 s.", "r²SCAN single point with band energies (3 atoms, 6,400 k-points, bands at 460 k-points, spin-polarised): 12 s on 16 vCPUs (AMD EPYC).", "r²SCAN single point with band energies, 3 runs (3 atoms, 6,400 k-points, spin-polarised): from 22 s to 24 s (both of those: bands at 15 k-points) on 4 vCPUs (AMD EPYC), summing to 69 s.", "Together these used 40 vCPU-minutes."]}}